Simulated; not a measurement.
{"formula": "CsPuSnF6", "space_group": "P1", "property": "refractive index and optical absorption", "method": {"name": "r²SCAN by independent particles, moved to HSE06's gap, without excitons, local fields, phonons or spin–orbit coupling", "program": "dft", "known_error": "We have no test on magnets, and in our tests on 54 other crystals with direct gaps over 1.2 eV, it missed the refractive index measured below the gap by 3% on average."}, "notes": ["Spin–orbit coupling, which is left out, splits a partly filled f shell, and may change the gap and this spectrum markedly.", "The onsets share the error of HSE06's gap. We have no test on such magnets, and in our tests on four magnetic dioxides of actinides HSE06 missed the measured gap by 0.3 eV on average.", "Coordinates of k are in the reciprocal axes of the conventional cell.", "The remaining notes are on the crystal's structure and ground state.", "A partly filled 5f shell has several states in r²SCAN, and a calculation can end in one that is up to 0.1 eV per atom above the lowest, with another gap and another ranking of the magnetic orders.", "r²SCAN puts the filled 5f levels of plutonium too high and the empty ones too low, so the real gap may be much wider than r²SCAN's, as it was by 1.5 to 2 eV in our tests of three dioxides.", "With spin–orbit coupling a gap in r²SCAN is usually too narrow, so it needn't be nearer the real one than the gap without.", "r²SCAN can choose the wrong magnetic order, or give one to a crystal that really has none."], "caution": "Some of these results are doubtful; see the notes after them.", "values": {"refractive_index_at_long_wavelengths": 1.56, "electronic_permittivity": 2.43, "refractive_index_at_589_nm": 1.57, "refractive_index_at_589_nm_by_polarisation": {"at 15° from a": 1.56, "at 46° from c": 1.57, "at 20° from b": 1.59}, "birefringence_at_long_wavelengths": 0.03, "birefringence_at_589_nm": 0.03, "abbe_number": 54, "onset_of_direct_absorption_at_1_per_μm_eV": 3.99, "onset_above_band_gap_eV": 0.25, "onset_of_direct_absorption_at_10_per_μm_eV": 7.08, "direct_absorption_at_589_nm_per_μm": 0, "efficiency_of_an_ideal_solar_cell_0.5_μm_thick_by_direct_absorption_percent": 0.1}, "structure": {"cell": {"a": 4.602, "b": 6.57, "c": 6.656, "alpha": 65.57, "beta": 89.42, "gamma": 82.52}, "sites": [["Cs", "1a", 0, 0, 0], ["Pu", "1a", 0.6671, 0.7124, 0.6431], ["Sn", "1a", 0.4993, 0.3647, 0.3427], ["F", "1a", 0.178, 0.6527, 0.6927], ["F", "1a", 0.4886, -0.0022, 0.73], ["F", "1a", 0.5194, 0.7431, 0.2935], ["F", "1a", 0.7269, 0.4928, 0.0348], ["F", "1a", 0.7933, 0.3796, 0.5763], ["F", "1a", 0.8004, 0.0689, 0.3844]], "relaxed_in": "r²SCAN", "starting_structure": "a calculated one from the Alexandria database"}, "ground_state": {"method": "r²SCAN", "program": "dft", "energy_above_hull_meV_per_atom": 100, "magnetic_order": "ferromagnetic", "kind_of_order_is_decided_in_this_method": false}, "notes_on_the_results": {"notes": ["Every transition is moved up by 2.70 eV, which makes the least direct gap 3.75 eV, as in HSE06. That is also its band gap, to within 0.02 eV.", "The transition across r²SCAN's least direct gap, at the zone-boundary point k = (0.5, 0, 0), is forbidden or nearly so: its Kane energy 2|p|²/m is under 0.01 eV. No transition at that point up to 3.0 eV higher has a mean Kane energy of 1 eV.", "Some polarisation reaches 1 per μm at 3.80 eV, but from 5.05 to 5.60 eV none does, and only at 5.97 eV do they all. The first polarisation lies at 5° from a and the last at 12° from a, 14° apart. In between, the strongest absorption falls back to 0.00 per μm, at 4.14 eV.", "Up to 11 eV, the mean ε₂, smoothed by 0.1 eV, has peaks of 0.48 at 7.1 eV and 2.8 at 8.3 eV.", "The shift exceeds the gap that it corrects, so the strength of the absorption near the edge is uncertain. Where that absorption is strong, the index is uncertain too, even at long wavelengths. In a magnet one shift for all transitions is crude, and those within an ion's own shell, which colour many such crystals, are missing. With Pu, spin–orbit coupling could lower the edge by anything from almost nothing to about 1.2 eV, and no value from this spectrum is corrected for that. If p, d or f levels of Pu form a band edge, spin–orbit coupling mixes them, which can brighten a weak or forbidden transition, though not one that parity forbids, and can shrink the spread between polarisations. r²SCAN misplaces the f levels of Pu, so the transitions from or to them are unreliable.", "A weaker band lies below the main absorption, and the onset at 1 per μm may be either's.", "The remaining notes are on the crystal's structure and ground state.", "The ground state's moments on plutonium are the spins alone, without the orbital moments that spin–orbit coupling brings. The real moments on plutonium, and their order, may be quite different, or they may vanish.", "The magnetic order is undecided, since the lowest states are too close to rank with confidence."]}, "run_times": {"this_property": ["HSE06 single point with band energies, 2 runs (9 atoms, 48 k-points, bands at 4 k-points, spin-polarised): 4.7 to 8.2 min each on 16 vCPUs (Intel Xeon).", "PBEsol+U single point, 2 runs (9 atoms, 18 k-points, spin-polarised): 27 to 50 s each on 4 vCPUs (Intel Xeon).", "PBEsol+U search for the lowest filling of the orbitals (9 atoms, 18 k-points, spin-polarised, light settings): 40 s on 4 vCPUs (Intel Xeon).", "r²SCAN single point with independent-particle optics, 2 runs (9 atoms, 288 k-points, spin-polarised): 3.4 min (1 k-point for the optics, 26 empty bands) and 17 min (48 empty bands, k·p interpolation between the k-points) on 16 vCPUs (Intel Xeon).", "Together these used 9.0 vCPU-hours."]}}